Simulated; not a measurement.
{"formula": "FeCl2", "space_group": "C2/m", "property": "refractive index and optical absorption", "method": {"name": "r²SCAN+U+rVV10 by independent particles, moved to HSE06's gap, without excitons, local fields, phonons or spin–orbit coupling", "program": "dft", "known_error": "We have no test on magnets, and in our tests on 54 other crystals with direct gaps over 1.2 eV, it missed the refractive index measured below the gap by 3% on average."}, "notes": ["In a magnet one shift for all transitions is crude, and those within an ion's own shell, which colour many such crystals, are missing. Local fields would lower the index and the absorption most for light polarised perpendicular to its layers. In our tests on four layered semiconductors, that index less the one within the layers was 0.2 to 0.6 too high, so a large birefringence may be half the real one, and a small one many times too small or of the wrong sign.", "The onsets share the error of HSE06's gap. In our tests on 44 magnetic insulators of 3d metals, HSE06 missed the measured gap, mostly an edge of absorption, by 0.7 eV on average, and was usually too wide.", "The remaining notes are on the crystal's structure and ground state.", "In our tests on five chlorides and bromides, the gap in r²SCAN with a U was up to 1.5 eV too narrow.", "r²SCAN+U+rVV10 can choose the wrong magnetic order, or give one to a crystal that really has none.", "With a U, an order of the d orbitals can distort a crystal far more than it really does."], "caution": "Some of these results are doubtful; see the notes after them.", "values": {"refractive_index_at_long_wavelengths": 1.89, "electronic_permittivity": 3.58, "refractive_index_at_589_nm": 1.93, "refractive_index_at_589_nm_by_polarisation": {"nearly perpendicular to the ab plane": 1.88, "at 6° from a": 1.95, "along b": 1.97}, "birefringence_at_long_wavelengths": 0.085, "birefringence_at_589_nm": 0.097, "abbe_number": 29, "onset_of_direct_absorption_at_1_per_μm_eV": 3.64, "onset_above_band_gap_eV": 0.61, "onset_of_direct_absorption_at_10_per_μm_eV": 5.24, "direct_absorption_at_589_nm_per_μm": 0, "efficiency_of_an_ideal_solar_cell_0.5_μm_thick_by_direct_absorption_percent": 1.3}, "measured": ["Measured on FeCl2 (lawrencite, R-3m): refractive index 1.57 (at 589 nm).", "Measured on FeCl2 (lawrencite, R-3m): refractive index 1.567 (at 589 nm, in the basal plane).", "Measured on FeCl2 (lawrencite, R-3m): refractive index 1.567 (at 589 nm, hexagonal crystal)."], "structure": {"cell": {"a": 6.283, "b": 3.543, "c": 6.211, "beta": 110.33}, "sites": [["Fe", "2a", 0, 0, 0], ["Cl", "4i", 0.2529, 0, 0.7629]], "relaxed_in": "r²SCAN+U+rVV10 (U = 2.5 eV on Fe)", "starting_structure": "a calculated one from the Materials Project"}, "ground_state": {"method": "r²SCAN+U+rVV10", "program": "dft", "energy_above_hull_meV_per_atom": 0, "magnetic_order": "antiferromagnetic"}, "notes_on_the_results": {"notes": ["Those differ slightly, which adds to the error of any difference between the runs, and can by itself fail a check.", "Every transition is moved up by 0.42 eV, which makes the least direct gap 3.06 eV, as in HSE06. The band gap in HSE06 is 3.03 eV, and without phonons nothing is absorbed between the two. The spectrum's run in the DFT code moved the transitions up by 0.61 eV, and our own script moved them from there to HSE06's direct gap, keeping their dipoles and finding the change in ε₁ by the Kramers–Kronig relation.", "The transition across r²SCAN+U+rVV10's least direct gap is forbidden or nearly so: its Kane energy 2|p|²/m is under 0.01 eV. The first transition at that point whose mean Kane energy is 1 eV or more lies 2.41 eV higher.", "Direct absorption that is under 1 per μm, but can still matter in a thick piece, begins at the least direct gap of 3.06 eV.", "Some polarisation reaches 1 per μm at 3.19 eV, but from 3.46 to 3.62 eV none does, and only at 3.97 eV do they all. The first polarisation lies along b and the last at 44° from c, 90° apart. In between, the strongest absorption falls back to 0.27 per μm, at 3.60 eV.", "Up to 10 eV, the mean ε₂, smoothed by 0.1 eV, has peaks of 2.1 at 6.2 eV, 5.3 at 8.5 eV and 5.1 at 9.8 eV.", "The mean indices, the absorption, its onsets and the efficiency are from n and k averaged over the three principal polarisations, whose permittivities are the eigenvalues of the complex tensor. The electronic permittivity is the mean of those eigenvalues in the static limit, and so needn't be the mean index squared.", "Sunlight (AM1.5G) offers 1.7 mA/cm² above the band gap of 3.03 eV, of which a film 500 nm thick on a mirror, with no reflection at its front, absorbs 0.5. With only the radiative loss of a perfect absorber with that gap, a film's efficiency would be 1.3%.", "A weaker band lies below the main absorption, and the onset at 1 per μm may be either's.", "The remaining notes are on the crystal's structure and ground state.", "The crystal's relaxation began in space group R-3m with 3 atoms in the primitive cell, and didn't keep that symmetry.", "Learned potentials relaxed some other structures of this formula and put them higher, and DFT didn't calculate them, so one may still be lower."]}, "run_times": {"this_property": ["HSE06 single point with band energies (6 atoms, 60 k-points, bands at 5 k-points, spin-polarised): 23 s on 16 vCPUs (AMD EPYC).", "PBEsol+U single point (6 atoms, 16 k-points, spin-polarised): 8 s on 4 vCPUs (Intel Xeon).", "PBEsol+U single point (6 atoms, 16 k-points, spin-polarised): 4 s on 16 vCPUs (Intel Xeon).", "PBEsol+U search for the lowest filling of the orbitals (6 atoms, 16 k-points, spin-polarised, light settings): 20 s on 4 vCPUs (Intel Xeon).", "HSE06 single point with band energies (6 atoms, 60 k-points, bands at 5 k-points, spin-polarised): 2.0 min on 16 vCPUs (Intel Xeon).", "r²SCAN+U+rVV10 single point with independent-particle optics (6 atoms, 324 k-points, 66 bands, k·p interpolation between the k-points, spin-polarised): 29 s on 16 vCPUs (AMD EPYC).", "r²SCAN+U+rVV10 single point with independent-particle optics (6 atoms, 324 k-points, 1 k-point for the optics, 22 empty bands, spin-polarised): 17 s on 16 vCPUs (AMD EPYC).", "Together these used 54 vCPU-minutes.", "Of these, the runs added for a hybrid functional (methods run: HSE06, PBEsol+U) used 42 vCPU-minutes.", "Of these, the runs added for an absorption spectrum (methods run: r²SCAN+U+rVV10) used 12 vCPU-minutes.", "A calculation may also rest on runs that weren't added for it."]}}